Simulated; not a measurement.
{"formula": "TaRh6Pt2", "space_group": "C2/m", "property": "electric field gradients and quadrupole couplings", "method": {"name": "r²SCAN", "program": "dft", "known_error": "These runs use's own PAW data, which differ from the ground state's."}, "notes": ["The gradients are for atoms at rest. Vzz is the tensor's principal value of largest size. A coupling is the size of eQVzz/h, for the isotope's tabulated quadrupole moment Q (Stone, IAEA, INDC(NDS)-0833, 2021). A site's number counts its element's sites in the structure's order.", "Spin–orbit coupling is left out, which can move the gradients at and beside Ta and Pt. In our tests it moved some heavy elements' by next to nothing, and Bi's in Bi₂Se₃ by over half.", "We haven't compared a gradient at Pt with measurement, so the known error doesn't cover it."], "caution": "Some of these results are doubtful; see the notes after them.", "structure": {"cell": {"a": 8.627, "b": 3.867, "c": 8.175, "beta": 107.92}, "sites": [["Ta", "2a", 0, 0, 0], ["Rh", "4i", 0.0021, 0, 0.3319], ["Rh", "4i", 0.3351, 0, 0.1145], ["Rh", "4i", 0.3389, 0, 0.4491], ["Pt", "4i", 0.3333, 0, 0.7774]], "relaxed_in": "r²SCAN", "starting_structure": "a calculated one from the Alexandria database"}, "values": {"sites": {"Ta": {"Vzz_1e21_V_per_m2": 2.36, "asymmetry": 0.78, "isotope": "181Ta", "quadrupole_coupling_size_MHz": 181, "highest_NQR_line_MHz": 36.3}, "Rh1": {"Vzz_1e21_V_per_m2": -1.53, "asymmetry": 0.7}, "Rh2": {"Vzz_1e21_V_per_m2": 1.56, "asymmetry": 0.6}, "Rh3": {"Vzz_1e21_V_per_m2": -1.19, "asymmetry": 0.3}, "Pt": {"Vzz_1e21_V_per_m2": -3.36, "asymmetry": 0.16, "Vzz_axis": "at 23° to its shortest bond (to Rh)"}}}, "ground_state": {"method": "r²SCAN", "program": "dft", "energy_above_hull_meV_per_atom": 37, "magnetic_order": "none"}, "notes_on_the_results": {"notes": ["By Löwdin's projections in the DFT code, Pt's d orbitals hold 8.85 electrons, and dxy + dx²−y² − (dxz + dyz)/2 − dz² is +0.02, with z along the axis of Vzz. These counts move charge from anions to cations, so they compare only between sites with like neighbours, and to about 0.03 electron. A positive imbalance makes Vzz more positive, but uneven p orbitals, which aren't counted, often outweigh it.", "The gradient at Pt is what is left of large parts that cancel.", "At Ta, Rh1, Rh2 and Rh3, a coarser mesh of k-points may change the gradient by up to a quarter, or by 0.04 × 10²¹ V/m² where it is small."]}, "run_times": {"this_property": ["r²SCAN single point with electric field gradients (9 atoms, 3,456 k-points): 61 s on 16 vCPUs (Intel Xeon).", "r²SCAN single point with electric field gradients on a coarser k-mesh as a check (9 atoms, 1,512 k-points): 1.7 min on 4 vCPUs (Intel Xeon).", "r²SCAN single point (9 atoms, 675 k-points): 17 s on 16 vCPUs (AMD EPYC).", "Together these used 27 vCPU-minutes."]}}